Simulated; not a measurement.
{"formula": "CaLaMgAl", "space_group": "F-43m", "property": "optical response and colour of a metal", "method": {"name": "r²SCAN", "program": "dft", "known_error": "In our tests on 21 metals, its reflectance near 633 nm missed the measured one by 4 percentage points in the median, but by 19 to 28 in copper, TiN and AuAl₂, and in an earlier test by 38 in VN."}, "notes": ["The spectrum is that of independent particles, without local fields or spin–orbit coupling. The free electrons' damping isn't calculated, but taken as 0.1 eV. The transitions between bands are smeared by 0.1 eV, and their lifetimes, which would smooth peaks and dips, are left out.", "A reflectance is a flat surface's at normal incidence, and the colour is that of its mirror reflection in daylight. They and ε are means over polarisations. The film is free-standing and has that mean ε, and the sunlight is AM1.5G. The sphere is far smaller than the wavelength, and a value for a range is a mean over photon energy.", "r²SCAN misplaces the f levels of La, so the transitions from or to them are unreliable.", "The lowest plasmon is taken as the first energy at which ε₁ rises through zero with an ε₂ under 2, or under 5 if that zero is sharp. The strongest peak of energy loss can lie far higher. Over 8 eV ε₁ often grazes zero, so the plasmon can be many eV wide, and another zero could have counted. Its energy hasn't been tested against measurement."], "structure": {"cell": {"a": 7.699}, "sites": [["Ca", "4a", 0, 0, 0], ["La", "4b", 0.5, 0.5, 0.5], ["Mg", "4c", 0.25, 0.25, 0.25], ["Al", "4d", 0.75, 0.75, 0.75]], "relaxed_in": "r²SCAN", "starting_structure": "a calculated one from the Alexandria database"}, "values": {"unscreened_plasma_energy_of_free_electrons_eV": 2.76, "lowest_plasmon_eV": 11.11, "interband_onset_eV": null, "reflectance_percent": {"450 nm": 68, "550 nm": 64, "633 nm": 59, "650 nm": 58}, "permittivity_at_633_nm": {"ε1": -1.5, "ε2": 27}, "interband_ε2": {"0.5 eV": 29, "0.75 eV": 52, "1 eV": 22, "1.25 eV": 23, "1.5 eV": 20, "2 eV": 26, "3 eV": 6.1, "5 eV": 4.3}, "plasmonic_quality_−ε1/ε2_at_633_nm": 0.06, "colour_CIELAB": {"L*": 84, "a*": -3, "b*": -3, "C*": 4}, "sunlight_absorbed_by_an_opaque_piece_percent": 41, "daylight_through_a_10_nm_film_percent": 19, "absorption_of_a_small_sphere_in_water_um2_per_um3": {"400 to 700 nm": 20, "700 to 1350 nm": 5.7}, "mean_interband_ε2_from_800_to_2500_nm": 30}, "ground_state": {"method": "r²SCAN", "program": "dft", "energy_above_hull_meV_per_atom": 45, "magnetic_order": "none"}, "notes_on_the_results": {"notes": ["The mean ε₁ first rises through zero at 0.50 eV, but with an ε₂ of 35 that is too damped to count as a plasmon. The lowest zero that is sharp, or has little loss, is the plasmon at 11.11 eV.", "Up to 8 eV, the mean ε₂ of the transitions between bands has local peaks of 53 at 0.7 eV, 27 at 1.9 eV and 7.6 at 4.3 eV. It is already over 1 at 0.3 eV, the lowest energy that is looked at, so no onset is given. A clear window, in which it stays under 1 just above the plasmon, is looked for only where the plasmon lies under 5 eV.", "Between 0.5 and 5 eV, a small sphere of it in water absorbs with its most prominent peak at 4.04 eV, where its cross-section for each volume is 77 μm² per μm³ and ε is −2.0 + 5.1i. By 5 eV that cross-section has risen further, to 111. The sphere's plasmon needs ε₁ near −3.5 and a small ε₂."]}, "run_times": {"this_property": ["r²SCAN single point with independent-particle optics (4 atoms, 8×8×8 k-mesh, 67 bands, k·p interpolation between the k-points): 14 s on 4 vCPUs (AMD EPYC)."]}}